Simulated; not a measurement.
{"material": "amorphous Cu₅₆Y₂₁Si₁₅Al₈", "nominal_atomic_percent": {"Al": 8.0, "Cu": 56.0, "Si": 15.0, "Y": 21.0}, "how_its_cells_were_made": "The learned potential PET-MAD-S 1.6 cooled 6 melts of about 100 atoms (starting temperature 1800 to 2100 K) at 20 to 23 K/ps, with its pressure corrected to DFT's, to 45% of their starting temperature, and then to 300 K in a few ps. VASP, in r²SCAN at one k-point, without spin, then relaxed each glass's atoms and volume at 0 K. So fast a quench leaves more disorder than a real glass has, and the composition may really crystallise or unmix.", "cell": "Number 6 of 6. One cell's values scatter about the glass's.", "atoms_in_the_cell": {"Al": 8, "Cu": 57, "Si": 15, "Y": 21}, "structure": {"method": "A learned potential's quench, relaxed in r²SCAN by VASP.", "cubic_cell_side_angstrom": 11.741, "positions_angstrom": {"Al": [[2.05, 4.56, 6.95], [9.54, 1.55, 5.81], [2.75, 10.24, 7.93], [6.96, 6.69, 2.45], [10.14, 9.58, 9.65], [2.91, 7.66, 0.18], [7.73, 0.23, 4.12], [4.19, 3.47, 3.04]], "Cu": [[9.6, 4.05, 6.1], [9.42, 10.76, 5.42], [5.29, 3.64, 10.96], [3.82, 6.36, 6.11], [7.31, 6.81, 8.57], [4.84, 5.85, 3.85], [7.69, 10.49, 9.4], [1.02, 6.55, 1.01], [0.27, 1.4, 11.56], [1.83, 10.56, 5.45], [4.82, 1.1, 11.62], [11.57, 0.26, 5.39], [11.29, 7.36, 10.01], [7.46, 3.05, 5.56], [8.64, 2.57, 3.51], [9.72, 2.32, 8.2], [0.19, 4.65, 5.34], [3.56, 9.36, 10.17], [1.76, 3.44, 10.21], [4.7, 7.47, 1.92], [9.15, 8.26, 5.67], [8.88, 7.36, 0.82], [9.71, 3.01, 1.23], [8.93, 5.93, 10.23], [0.01, 2.52, 6.71], [9.02, 9.89, 0.13], [3.89, 0.58, 7.31], [11.0, 2.8, 4.22], [2.4, 2.47, 7.96], [5.79, 1.8, 4.13], [3.06, 5.19, 11.4], [3.44, 2.92, 0.71], [1.24, 6.73, 6.01], [9.83, 11.57, 7.79], [10.43, 5.47, 0.39], [4.94, 8.13, 4.9], [3.03, 5.55, 2.1], [5.16, 11.36, 9.49], [9.52, 7.5, 8.19], [5.35, 4.94, 1.44], [6.81, 8.89, 0.93], [4.77, 2.1, 9.0], [1.9, 11.1, 3.07], [7.82, 5.11, 0.69], [0.7, 5.81, 3.36], [11.21, 7.72, 4.37], [8.06, 8.24, 10.39], [8.45, 3.5, 10.82], [10.88, 3.43, 10.79], [6.78, 11.39, 11.56], [1.22, 0.35, 7.38], [6.16, 11.4, 2.33], [11.7, 11.44, 9.44], [7.07, 9.65, 5.29], [1.14, 9.38, 9.72], [4.08, 1.1, 2.42], [3.84, 4.36, 9.04]], "Si": [[10.96, 7.31, 2.02], [1.99, 0.87, 1.33], [8.44, 9.62, 7.36], [5.89, 9.42, 10.59], [10.34, 6.35, 6.09], [0.22, 2.0, 9.08], [11.63, 10.06, 3.98], [8.35, 11.62, 1.56], [6.61, 4.23, 3.64], [0.7, 5.43, 10.81], [2.64, 5.02, 4.46], [6.68, 1.68, 10.17], [2.88, 8.53, 6.22], [5.22, 5.93, 7.94], [5.94, 9.1, 3.11]], "Y": [[7.16, 6.28, 5.65], [6.91, 0.57, 7.23], [2.28, 8.11, 3.41], [4.73, 3.53, 6.23], [10.83, 0.69, 2.51], [11.61, 9.19, 7.0], [2.06, 1.94, 4.76], [9.42, 0.82, 10.66], [4.55, 11.01, 4.8], [0.8, 3.65, 1.56], [2.47, 6.97, 8.87], [8.93, 9.15, 3.03], [5.66, 6.56, 10.9], [7.37, 3.96, 8.39], [11.11, 4.9, 8.38], [6.82, 2.37, 1.34], [3.98, 10.28, 1.1], [5.52, 8.89, 7.73], [2.56, 0.54, 10.16], [0.3, 9.73, 0.65], [9.49, 5.24, 3.31]]}}, "density": {"method": "The volume that VASP's r²SCAN gave after the learned potential's quench.", "known_error": "Against 31 measured amorphous metals it was 3% high on average, and its root-mean-square error in a change was 9%.", "g_per_cm3": 6.29}, "resistivity": {"method": "Calculated by the Kubo–Greenwood formula, in r²SCAN without spin, by our plane-wave PAW DFT code, at 500 eV on a shifted 3×3×3 mesh. The formula's delta function is broadened to a half-width of 0.1 eV at 1/e of its height. The conductivity is averaged over the axes. The structure is VASP's relaxed one, with no thermal motion, so the temperature enters only by the Fermi function. Spin–orbit coupling, localisation beyond the cell, and a real sample's impurities, voids and surfaces are left out.", "known_error": "It narrowly missed our bar on 93 measured amorphous metals with under 40% of Mn, Fe and Co. It was about 10% low on average, and the root-mean-square error of the logarithm was 26% (32% among films), against 53% for one constant. By a split made afterwards, the 71 that are based on transition metals give 21% against 28%, with 83% of clearly different pairs in the right order, where our bar is 85%. All ten that measure over 300 µΩ cm came out at 0.4 to 0.7 of that. Only one of the 93 held nitrogen, and none was a boride or phosphide of an early transition metal.", "at_300_k_microohm_cm": 162.0, "at_other_broadenings_microohm_cm": {"0.05 eV": 168.0, "0.2 eV": 161.0, "0.4 eV": 160.0}, "notes_on_the_results": {"cautions": ["Among the checked alloys that were calculated at 100 to 200 µΩ cm, one constant did as well as this method (22%), so a small difference from another such alloy may not be real."]}}, "density_of_states": {"method": "Our sums over the same levels, in r²SCAN without spin, by our plane-wave PAW DFT code, each broadened by exp(−x²/s²) with s = 0.15 eV, and counting both spins.", "known_error": "It wasn't checked against measurements. A measured Sommerfeld coefficient is larger than the bare one, by the electrons' coupling to vibrations and spins.", "at_the_fermi_level_per_ev_and_atom": 0.41}, "run_times": ["r²SCAN ground state and Kubo–Greenwood sums in our DFT code (101 atoms): 287 s on 16 vCPUs (AMD EPYC)."]}